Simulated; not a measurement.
{"formula": "Cs3Pr2PmS6", "space_group": "C2/m", "property": "point defect", "of": {"defect": "N on S's site", "site": ["S", "8j", 0.2278, 0.3352, 0.6891]}, "method": {"name": "r²SCAN+rVV10 supercell at one k-point, searched from several starting structures in PBEsol, corrected for its size, and set against HSE06's band edges", "program": "VASP 6.6.1, with our DFT code for the band edges and the permittivity, and pydefect 0.10.1 for the correction", "known_error": "Twenty-four acceptors' levels were 0.26 eV from measured ones on average, and mostly too deep; formation energies were 0.5 eV off for Schottky and Frenkel pairs, nearly all in halides, and a like calculation of neutral oxygen vacancies was 0.8 eV off."}, "notes": ["Charges from +3 to −1 were calculated, in a supercell of 48 atoms whose images lie 11.9 Å apart. There, at one mean-value k-point, away from Γ, VASP relaxed 23 defect structures with PBEsol, and then, with r²SCAN+rVV10, the best at each charge that the defect held. A relaxation stops, often at its first step in the second functional, once it is predicted to gain under 4 meV more in the first or 8 meV in the second, and that gain is counted. One that runs out of steps may have up to 50 meV left. The size correction (after Kumagai and Oba) uses a static permittivity of 8.7 to 14.4 by axis. Of two sites it is on the one that is lowest at a charge of −1, by 0.00 eV in PBEsol. Its other charges were started only there, and on another site its levels may differ.", "N₂ is taken as no richer than at 1000 K and 1 bar, and all else is at 0 K.", "The remaining notes are on the crystal's structure and ground state.", "Pr and Pm are calculated as trivalent, with their 4f electrons held in the core, so those moments and levels are left out. Their PAW files are pslibrary's, regenerated with an added f projector that was set by agreement with VASP.", "The gap in r²SCAN+rVV10 is usually too narrow, but the 4f levels that are left out, above all Pr's and Tb's, can really lie inside a wide gap, and make the real one narrower still."], "values": {"host_band_gap_eV": 3.0, "stable_charges": [2, 1, -1], "further_charges_may_be_stable": true, "transition_levels": [{"charges": "+2/+1", "above_valence_band_eV": 1.03, "below_conduction_band_eV": 1.97}, {"charges": "+1/-1", "above_valence_band_eV": 1.03, "below_conduction_band_eV": 1.97}], "formation_energy_with_fermi_level_at_valence_band_top_eV": {"+3": 0.19, "+2": 0.12, "+1": 1.15, "0": 2.25, "-1": 3.22}, "formation_energy_with_fermi_level_in_mid_gap_eV": 1.72, "growth_for_these_energies": {"favours_the_defect": "most", "chemical_potentials_from_elements_at_0_K_eV": {"N": -1.03, "S": -2.8}, "in_equilibrium_with": ["N₂ gas at 1000 K and 1 bar", "solid CsPmS₂ (structure by analogy)", "solid Cs₂S from the Materials Project", "solid PmN from the Materials Project"]}, "unpaired_electrons": {"+2": 1, "+1": 0, "-1": 0}, "capture_of_a_carrier": {"charge_before": 0, "captures": "electron", "zero_phonon_line_eV": 2.03, "relaxation_energy_eV": 0.8, "mean_phonon_energy_meV": 24, "huang_rhys_factor": 32.8, "classical_barrier_to_nonradiative_capture_eV": 0.47, "emission_peak_if_radiative_eV": 1.23, "emission_width_at_300_K_eV": 0.5}}, "structure": {"cell": {"a": 7.309, "b": 12.66, "c": 8.42, "beta": 106.81}, "sites": [["Cs", "2a", 0, 0, 0], ["Cs", "4g", 0, 0.3327, 0], ["Pr", "4h", 0, 0.1667, 0.5], ["Pm", "2d", 0, 0.5, 0.5], ["S", "4i", 0.2336, 0, 0.6893], ["S", "8j", 0.2278, 0.3352, 0.6891]], "relaxed_in": "r²SCAN+rVV10", "starting_structure": "a calculated one from the Alexandria database"}, "ground_state": {"method": "r²SCAN+rVV10", "program": "our DFT code", "energy_above_hull_meV_per_atom": 3, "magnetic_order_without_4f_moments": "none"}, "notes_on_the_results": {"notes": ["Aligned by the mean electrostatic potential, HSE06's valence-band top lies 0.38 eV below r²SCAN+rVV10's, and its conduction-band bottom 0.21 eV above r²SCAN+rVV10's, whose gap is 2.41 eV with the supercell's settings. The 4f electrons of Pr and Pm are held in the core, so any band edge, level or trapping that they would bring is left out. Unless it is said below, a deep level stays put while those edges move, so its depth changes by that edge's shift.", "The level (+1/−1) takes more than one electron at once, but there the charge 0 lies 0.06 eV higher, so near that a negative U isn't shown.", "At a charge of −1, it has 1 Pm at 2.29 Å and 2 Pr at 2.34 Å, where S had 1 Pm at 2.85 Å, 2 Pr at 2.89 Å and 3 Cs at 3.49 Å (of which 3 Cs are now 3.89 to 3.95 Å away), and lies 0.6 Å off the site. At a charge of +1, it has 1 S at 1.78 Å, 1 Pm at 2.33 Å and 1 Pr at 2.37 Å, where S had 1 Pm at 2.85 Å, 2 Pr at 2.89 Å and 3 Cs at 3.49 Å (of which 3 Cs are now 4.09 to 5.75 Å away and 1 Pr is now 4.75 Å away), and lies 2.5 Å off the site. At a charge of +2, with one unpaired electron and 67% of the atoms' spin on one N, it has 1 S at 1.68 Å, 1 Pm at 2.36 Å and 1 Pr at 2.42 Å, where S had 1 Pm at 2.85 Å, 2 Pr at 2.89 Å and 3 Cs at 3.49 Å (of which 3 Cs are now 4.27 to 5.41 Å away and 1 Pr is now 4.00 Å away), and lies 2.1 Å off the site.", "These energies put the crystal 3 meV per atom above its competing phases of other formulas, which is within the functional's error, so it is taken as level with them, which narrows the chemical potentials' range or fixes them.", "At a charge of 0 the defect can capture an electron from the conduction-band bottom, which frees 2.03 eV. The atoms then move, by 3.5 amu^½ Å in mass-weighted distance, and give 0.80 eV to phonons, so the emission peaks at 1.23 eV. Of that relaxation, 0.23 eV is the correction for the cell's size, mostly for the ions' polarisation beyond it. The motion and its forces are only those within the cell. By the forces that set off that motion, the phonons' mean energy is 24 meV, and so the Huang–Rhys factor is 33. That makes the band 0.33 eV wide at half its height in the cold, and 0.50 eV at 300 K. The two states' parabolas cross 0.47 eV up, which is the classical barrier to capture without light. Any error in HSE06's gap passes into these energies. This capture is at the level (0/−1), 0.97 eV above the valence-band top and 2.03 eV below the conduction-band bottom. That isn't among the levels above, since the state at a charge of 0 misses being stable by 0.06 eV where it comes nearest. In that state, with one unpaired electron and 83% of the atoms' spin on one N, it has 1 Pm at 2.45 Å and 2 Pr at 2.50 Å, where S had 1 Pm at 2.85 Å, 2 Pr at 2.89 Å and 3 Cs at 3.49 Å (of which 3 Cs are now 3.87 to 3.98 Å away), and lies 0.6 Å off the site. Stiff modes rule the phonons' mean energy, so the Huang–Rhys factor is a lower bound. In our tests in GaN, this method's emission peaks were 0.15 to 0.9 eV too low.", "At a charge of +1 and +2 it has moved so far that it is really an interstitial beside a vacancy. Only the nearest neighbours are listed, so longer bonds may be left out. HSE06 often makes so wide a gap too narrow, by a few tenths of an eV or, in the widest, by over 2 eV, so levels may lie further from one edge or both than is given, and one just inside the true gap may be missed. The edges' error also passes into the formation energies of charged states, and of those with a shallow or localised carrier."]}, "run_times": {"this_property": ["Our DFT code, r²SCAN single point, 2 runs (12 atoms): 15 s (30 k-points) and 28 s (100 k-points) on 4 vCPUs (Intel Xeon).", "Our DFT code, r²SCAN single point with band energies, 2 runs (12 atoms, 30 k-points): 12 s (bands at 77 k-points) and 14 s (bands at 51 k-points) on 16 vCPUs (Intel Xeon).", "Our DFT code, r²SCAN single point with band energies, 2 runs (12 atoms): 18 s (48 k-points, bands at 4 k-points) and 29 s (30 k-points, bands at 36 k-points) on 4 vCPUs (Intel Xeon).", "Our DFT code, HSE06 single point with band energies (12 atoms, 30 k-points, bands at 5 k-points): 2.4 min on 16 vCPUs (AMD EPYC).", "Our DFT code, r²SCAN DFPT Γ-point phonons, permittivity and Born charges with their ground state (12 atoms, 45 k-points, 288-point k-mesh for the field's response in a reduced basis, 336-point k-mesh for the sum of the electric susceptibility): 4.1 min on 16 vCPUs (AMD EPYC).", "pydefect, finite-size charge corrections, 27 runs: 1 to 2 s each on 4 vCPUs (AMD EPYC), summing to 44 s.", "Its runs, timed or not, include those on the perfect crystal, and any on an element, but not those behind its hull of competing phases."]}}